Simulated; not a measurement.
{"formula": "La3Fe4Al2", "space_group": "C2/m", "property": "magnetic ground state among collinear orders", "method": {"name": "r²SCAN", "program": "dft", "known_error": "On metals of V to Ni other than oxides and halides in our tests, it told rightly whether a magnet has a net moment or is an antiferromagnet in 82 of 96, made strong magnets' net moments 14% too large on average, and gave moments to 13 of 22 that have no magnetic order. Its competing phases and elements may have used any of our builds. Put on one zero, their energies agreed within 0.13 meV per atom in nine of ten, but about one magnetic run in fifty ended in another state."}, "notes": ["The moments are spins alone, and a site's is that within a sphere whose radius is about 0.4 of its atom's shortest bond.", "A label such as La1 counts that element's sites, in the structure's order.", "r²SCAN puts the magnetic metals Cr, Fe and Co too low in energy beside many of their compounds, so one that has been made can seem unstable, most of all where that element is among its competing phases.", "Plain r²SCAN's moments in the antiferromagnetic metals that we tested were about right where the measured ones are large, but 1 to 2 μB too high where those are about 2 μB or less. Plain r²SCAN also gives moments, small or large, to many metals that have no magnetic order."], "caution": "Some of these results are doubtful; see the notes after them.", "structure": {"cell": {"a": 10.818, "b": 4.387, "c": 8.428, "beta": 101.41}, "sites": [["La", "2a", 0, 0, 0], ["La", "4i", 0.3754, 0, 0.6216], ["Fe", "4i", 0.0859, 0, 0.6454], ["Fe", "4i", 0.2408, 0, 0.9162], ["Al", "4i", 0.3245, 0, 0.2182]], "relaxed_in": "r²SCAN", "starting_structure": "a calculated one from the Open Quantum Materials Database"}, "values": {"magnetic_order": "antiferromagnetic", "kind_of_order_is_decided_in_this_method": true, "net_moment_μB_per_formula_unit": 0.0, "site_moments_μB": {"La1": [0.21, -0.21], "La2": [0.12, -0.12], "Fe1": [2.73, -2.73], "Fe2": [2.42, -2.42]}, "list_of_orders": [{"order": "spins opposed in none of the Fe2–Fe2 pairs at 2.54 Å, none of the Fe1–Fe1 pairs at 2.60 Å, none of the Fe1–Fe2 pairs at 2.71 Å, all of the Fe1–Fe1 pairs at 5.12 Å and all of the Fe1–Fe2 pairs at 5.44 Å", "energy_meV_per_magnetic_atom": -11.2}, {"order": "the ground state's order (spins opposed in half of the Fe2–Fe2 pairs at 2.54 Å, none of the Fe1–Fe1 pairs at 2.60 Å, none of the Fe1–Fe2 pairs at 2.71 Å, half of the Fe1–Fe1 pairs at 5.12 Å and none of the Fe1–Fe2 pairs at 5.44 Å)", "energy_meV_per_magnetic_atom": -5.2}, {"order": "spins opposed in half of the Fe2–Fe2 pairs at 2.54 Å, none of the Fe1–Fe1 pairs at 2.60 Å, none of the Fe1–Fe2 pairs at 2.71 Å, half of the Fe1–Fe1 pairs at 5.12 Å and all of the Fe1–Fe2 pairs at 5.44 Å", "energy_meV_per_magnetic_atom": -4.9}, {"order": "parallel spins", "energy_meV_per_magnetic_atom": 0}, {"order": "spins opposed in all of the Fe2–Fe2 pairs at 2.54 Å, all of the Fe1–Fe1 pairs at 2.60 Å, none of the Fe1–Fe2 pairs at 2.71 Å, all of the Fe1–Fe1 pairs at 5.12 Å and all of the Fe1–Fe2 pairs at 5.44 Å", "energy_meV_per_magnetic_atom": 87}]}, "ground_state": {"method": "r²SCAN", "program": "dft", "energy_above_hull_meV_per_atom": 194}, "notes_on_the_results": {"notes": ["By their coarse meshes of k-points, the list's energies can be several meV off.", "Spins are parallel out to 2.55 Å, and opposed in half of the Fe2–Fe2 pairs at 2.60 Å and in none of the Fe1–Fe1 pairs at 2.77 Å.", "This is the lowest state found from 32 collinear starts. The list's distances and energies, per Fe, are from rougher runs with fewer k-points, on the structure relaxed from parallel spins. With the two compared states relaxed and with the full k-points, this state lies 40 meV per Fe below parallel spins. The order that is lowest in the list ends 22 meV per Fe above this one. The list leaves out further states, from −3.4 up.", "In its magnetic order, a distortion strains the crystal by up to 0.8% and shifts atoms by up to 0.04 Å, which is averaged out in the structure that is given."]}}